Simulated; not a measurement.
{"formula": "PbZrO3", "space_group": "Pm-3m", "property": "band gap under pressure", "method": {"name": "r²SCAN, from cells of slightly less and more volume with the shape and atoms relaxed, at 0 K", "program": "dft", "known_error": "In our tests of r²SCAN on nine mostly stiff crystals without moments, the gap's dE/d ln V was on average 1.0 eV from the measured one and its dE/dP 7 meV per GPa, though a soft crystal's error per GPa can be many times that."}, "notes": ["The slopes leave out spin–orbit coupling, which can change them.", "The remaining notes are on the crystal's structure and ground state.", "The gap in r²SCAN is typically 20 to 30% too narrow, by our tests.", "With spin–orbit coupling a gap in r²SCAN is usually too narrow, so it needn't be nearer the real one than the gap without."], "caution": "Some of these results are doubtful; see the notes after them.", "structure": {"cell": {"a": 4.16}, "sites": [["Pb", "1a", 0, 0, 0], ["Zr", "1b", 0.5, 0.5, 0.5], ["O", "3c", 0, 0.5, 0.5]], "relaxed_in": "r²SCAN", "starting_structure": "a calculated one from the Materials Project"}, "values": {"gap_slope_with_pressure_meV_per_GPa": null, "gap_slope_with_log_volume_eV": null, "least_direct_gap_slope_with_log_volume_eV": -0.66, "hydrostatic_bulk_modulus_GPa": 171}, "measured": ["Measured on PbZrO3 (orthorhombic (I), Pbam): bulk modulus 154 GPa (Birch-Murnaghan fit with K' fixed at 4, high-pressure X-ray diffraction).", "Measured on PbZrO3 (orthorhombic perovskite, Pbam): bulk modulus 154 GPa.", "Measured on PbZrO3 (Pbam): bulk modulus 102 GPa."], "ground_state": {"method": "r²SCAN", "program": "dft", "energy_above_hull_meV_per_atom": 92, "band_gap_eV": 2.85, "band_gap_with_spin_orbit_eV": 2.48, "magnetic_order": "none"}, "notes_on_the_results": {"notes": ["With 2% less and more volume (steps of 0.02 in ln V), and the shape and atoms relaxed, the pressure changes by +3.56 and −3.26 GPa, which is a bulk modulus of 171 GPa.", "The r²SCAN gap changes by +46 meV when squeezed and by −67 meV when stretched. Those make no single slope, as the top of the valence bands moves to another k-point when squeezed. The squeezed side alone gives a dE/d ln V of −2.29 eV and the stretched side −3.35, and neither counts as a result.", "The least direct gap changes by +12 meV when squeezed and by −14 meV when stretched, so its dE/d ln V is −0.66 eV and its dE/dP is 3.8 meV per GPa.", "A slope of under 1 eV in the volume is within the method's error, so even its sign is unsure.", "The remaining notes are on the crystal's structure and ground state.", "Another structure of this formula, a measured one (COD 2003071) in space group Pbam, lies 58 meV per atom below the crystal."]}, "run_times": {"this_property": ["r²SCAN relaxation in a fixed cell, 3 runs (5 atoms, 500 k-points, 1 step): 2 to 4 s each on 4 vCPUs, summing to 10 s.", "r²SCAN single point with band energies, 3 runs (5 atoms, 128 k-points, bands at 20 k-points): 1 to 3 s each on 4 vCPUs, summing to 6 s.", "Together these used 64 vCPU-seconds."]}}